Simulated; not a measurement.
{"series": "on β-Si₃N₄(0001) with 6.0 NH₂ and 6.0 NH per nm²: first SiH(NMe₂)₃ binds at N–H and loses NMe₂ as HNMe₂; and in this step HY replaces the grafted group's NMe₂ with Y, releasing HNMe₂", "what_changes": "the molecule HY", "about": "These values are gathered from the members' own records, and the series may have further members that aren't given here. A pair of members is compared in the methods that have both. The methods disagree on it if two put it in opposite orders, each by more than any stated margin, and it's otherwise too close to tell if one is within that margin. Signs are counted likewise. A percentage is null where the mean size is within the margin. Agreement between methods doesn't show that they're right.", "quantities": [{"quantity": "the barrier from the lowest earlier minimum on the surface to the saddle, in eV", "methods_and_checks": ["Plane-wave PAW DFT on slabs in the DFT code, with no zero-point terms. A learned potential proposed the structures, r²SCAN+rVV10 converged them, and any other method is a single point on those. This sort of step missed our check against measurements. Against 4 measured apparent activation energies, of silanes with silica's OH and of water with Al–CH₃, with zero-point terms added, r²SCAN+rVV10 was off by 0.27 eV on average (31% of their mean size), and too low in 2. On the same structures the error was 0.26 eV (30%) in HSE06-D3(BJ), 0.28 eV (33%) in rev-vdW-DF2, 0.48 eV (56%) in RPBE. Of 5 differences over 0.3 eV between those cases, r²SCAN+rVV10 had the right sign in 3, and was off by 0.45 eV (55%) on average. One reference was measured in supercritical CO₂, and one is our slope through two measured rates. No barrier of a metal precursor, or on a nitride, was checked. As a rough test of energies, one molecule's ligand exchanges in r²SCAN+rVV10 released this share of a whole cycle's measured heat, which includes the film's condensation: 72% for Al₂O₃. RPBE has no dispersion term, so can put a state that dispersion binds, as it does a large adsorbed molecule, far too high. The methods' agreement is therefore also counted without it. A value “on a cluster” is a hybrid's on the slab, corrected to the named method on a cluster that is cut from it, and so isn't independent of that hybrid's."], "members": [{"member": "NH₃", "r²SCAN+rVV10": 1.34, "CCSD(T) on a cluster": 1.52, "HSE06-D3(BJ)": 1.39, "rev-vdW-DF2": 1.33, "RPBE": 1.5, "ωB97M-V": 1.51}, {"member": "N₂H₄", "note": "Its own record lists a doubt.", "r²SCAN+rVV10": 1.36, "CCSD(T) on a cluster": 1.54, "HSE06-D3(BJ)": 1.47, "rev-vdW-DF2": 1.37, "RPBE": 1.61, "ωB97M-V": 1.57}], "agreement": {"margin": 0.03, "all methods but CCSD(T) on a cluster and RPBE": {"on_each_member's_sign": {"agree": 2, "disagree": 0}, "on_each_pair's_order": {"agree": 0, "disagree": 0, "too_close_to_tell": 1}}, "all methods": {"on_each_member's_sign": {"agree": 2, "disagree": 0}, "on_each_pair's_order": {"agree": 0, "disagree": 0, "too_close_to_tell": 1}}, "HSE06-D3(BJ) against r²SCAN+rVV10": {"on_each_member's_sign": {"agree": 2, "disagree": 0}, "on_each_pair's_order": {"agree": 0, "disagree": 0, "too_close_to_tell": 1}, "mean_difference": 0.08, "mean_absolute_difference_as_percent_of_the_mean_size": 5.9, "mean_absolute_difference_in_changes_between_members_as_percent_of_their_mean_size": null}, "rev-vdW-DF2 against r²SCAN+rVV10": {"on_each_member's_sign": {"agree": 2, "disagree": 0}, "on_each_pair's_order": {"agree": 0, "disagree": 0, "too_close_to_tell": 1}, "mean_difference": 0.0, "mean_absolute_difference_as_percent_of_the_mean_size": 0.7, "mean_absolute_difference_in_changes_between_members_as_percent_of_their_mean_size": null}, "ωB97M-V against r²SCAN+rVV10": {"on_each_member's_sign": {"agree": 2, "disagree": 0}, "on_each_pair's_order": {"agree": 0, "disagree": 0, "too_close_to_tell": 1}, "mean_difference": 0.19, "mean_absolute_difference_as_percent_of_the_mean_size": 14.1, "mean_absolute_difference_in_changes_between_members_as_percent_of_their_mean_size": null}, "CCSD(T) on a cluster against r²SCAN+rVV10": {"on_each_member's_sign": {"agree": 2, "disagree": 0}, "on_each_pair's_order": {"agree": 0, "disagree": 0, "too_close_to_tell": 1}, "mean_difference": 0.18, "mean_absolute_difference_as_percent_of_the_mean_size": 13.3, "mean_absolute_difference_in_changes_between_members_as_percent_of_their_mean_size": null}, "RPBE against r²SCAN+rVV10": {"on_each_member's_sign": {"agree": 2, "disagree": 0}, "on_each_pair's_order": {"agree": 0, "disagree": 0, "too_close_to_tell": 1}, "mean_difference": 0.205, "mean_absolute_difference_as_percent_of_the_mean_size": 15.2, "mean_absolute_difference_in_changes_between_members_as_percent_of_their_mean_size": null}}}, {"quantity": "the largest rise on the whole way from the reactants to the products, any desorption included, in eV", "methods_and_checks": ["Plane-wave PAW DFT on slabs in the DFT code, with no zero-point terms. A learned potential proposed the structures, r²SCAN+rVV10 converged them, and any other method is a single point on those. This sort of step missed our check against measurements. Against 4 measured apparent activation energies, of silanes with silica's OH and of water with Al–CH₃, with zero-point terms added, r²SCAN+rVV10 was off by 0.27 eV on average (31% of their mean size), and too low in 2. On the same structures the error was 0.26 eV (30%) in HSE06-D3(BJ), 0.28 eV (33%) in rev-vdW-DF2, 0.48 eV (56%) in RPBE. Of 5 differences over 0.3 eV between those cases, r²SCAN+rVV10 had the right sign in 3, and was off by 0.45 eV (55%) on average. One reference was measured in supercritical CO₂, and one is our slope through two measured rates. No barrier of a metal precursor, or on a nitride, was checked. As a rough test of energies, one molecule's ligand exchanges in r²SCAN+rVV10 released this share of a whole cycle's measured heat, which includes the film's condensation: 72% for Al₂O₃. RPBE has no dispersion term, so can put a state that dispersion binds, as it does a large adsorbed molecule, far too high. The methods' agreement is therefore also counted without it. A value “on a cluster” is a hybrid's on the slab, corrected to the named method on a cluster that is cut from it, and so isn't independent of that hybrid's."], "members": [{"member": "NH₃", "r²SCAN+rVV10": 1.34, "CCSD(T) on a cluster": 1.52, "HSE06-D3(BJ)": 1.39, "rev-vdW-DF2": 1.33, "RPBE": 1.5, "ωB97M-V": 1.51}, {"member": "N₂H₄", "note": "Its own record lists a doubt.", "r²SCAN+rVV10": 1.36, "CCSD(T) on a cluster": 1.54, "HSE06-D3(BJ)": 1.47, "rev-vdW-DF2": 1.37, "RPBE": 1.66, "ωB97M-V": 1.57}], "agreement": {"margin": 0.03, "all methods but CCSD(T) on a cluster and RPBE": {"on_each_member's_sign": {"agree": 2, "disagree": 0}, "on_each_pair's_order": {"agree": 0, "disagree": 0, "too_close_to_tell": 1}}, "all methods": {"on_each_member's_sign": {"agree": 2, "disagree": 0}, "on_each_pair's_order": {"agree": 0, "disagree": 0, "too_close_to_tell": 1}}, "HSE06-D3(BJ) against r²SCAN+rVV10": {"on_each_member's_sign": {"agree": 2, "disagree": 0}, "on_each_pair's_order": {"agree": 0, "disagree": 0, "too_close_to_tell": 1}, "mean_difference": 0.08, "mean_absolute_difference_as_percent_of_the_mean_size": 5.9, "mean_absolute_difference_in_changes_between_members_as_percent_of_their_mean_size": null}, "rev-vdW-DF2 against r²SCAN+rVV10": {"on_each_member's_sign": {"agree": 2, "disagree": 0}, "on_each_pair's_order": {"agree": 0, "disagree": 0, "too_close_to_tell": 1}, "mean_difference": 0.0, "mean_absolute_difference_as_percent_of_the_mean_size": 0.7, "mean_absolute_difference_in_changes_between_members_as_percent_of_their_mean_size": null}, "ωB97M-V against r²SCAN+rVV10": {"on_each_member's_sign": {"agree": 2, "disagree": 0}, "on_each_pair's_order": {"agree": 0, "disagree": 0, "too_close_to_tell": 1}, "mean_difference": 0.19, "mean_absolute_difference_as_percent_of_the_mean_size": 14.1, "mean_absolute_difference_in_changes_between_members_as_percent_of_their_mean_size": null}, "CCSD(T) on a cluster against r²SCAN+rVV10": {"on_each_member's_sign": {"agree": 2, "disagree": 0}, "on_each_pair's_order": {"agree": 0, "disagree": 0, "too_close_to_tell": 1}, "mean_difference": 0.18, "mean_absolute_difference_as_percent_of_the_mean_size": 13.3, "mean_absolute_difference_in_changes_between_members_as_percent_of_their_mean_size": null}, "RPBE against r²SCAN+rVV10": {"on_each_member's_sign": {"agree": 2, "disagree": 0}, "on_each_pair's_order": {"agree": 0, "disagree": 0, "too_close_to_tell": 1}, "mean_difference": 0.23, "mean_absolute_difference_as_percent_of_the_mean_size": 17.0, "mean_absolute_difference_in_changes_between_members_as_percent_of_their_mean_size": null}}}, {"quantity": "the saddle's energy from the gas, in eV", "methods_and_checks": ["Plane-wave PAW DFT on slabs in the DFT code, with no zero-point terms. A learned potential proposed the structures, r²SCAN+rVV10 converged them, and any other method is a single point on those. This sort of step missed our check against measurements. Against 4 measured apparent activation energies, of silanes with silica's OH and of water with Al–CH₃, with zero-point terms added, r²SCAN+rVV10 was off by 0.27 eV on average (31% of their mean size), and too low in 2. On the same structures the error was 0.26 eV (30%) in HSE06-D3(BJ), 0.28 eV (33%) in rev-vdW-DF2, 0.48 eV (56%) in RPBE. Of 5 differences over 0.3 eV between those cases, r²SCAN+rVV10 had the right sign in 3, and was off by 0.45 eV (55%) on average. One reference was measured in supercritical CO₂, and one is our slope through two measured rates. No barrier of a metal precursor, or on a nitride, was checked. As a rough test of energies, one molecule's ligand exchanges in r²SCAN+rVV10 released this share of a whole cycle's measured heat, which includes the film's condensation: 72% for Al₂O₃. RPBE has no dispersion term, so can put a state that dispersion binds, as it does a large adsorbed molecule, far too high. The methods' agreement is therefore also counted without it. A value “on a cluster” is a hybrid's on the slab, corrected to the named method on a cluster that is cut from it, and so isn't independent of that hybrid's."], "members": [{"member": "NH₃", "r²SCAN+rVV10": 0.95, "CCSD(T) on a cluster": 1.14, "HSE06-D3(BJ)": 1.02, "rev-vdW-DF2": 0.97, "RPBE": 1.48, "ωB97M-V": 1.13}, {"member": "N₂H₄", "note": "Its own record lists a doubt.", "r²SCAN+rVV10": 0.85, "CCSD(T) on a cluster": 1.04, "HSE06-D3(BJ)": 0.99, "rev-vdW-DF2": 0.91, "RPBE": 1.66, "ωB97M-V": 1.07}], "agreement": {"margin": 0.03, "all methods but CCSD(T) on a cluster and RPBE": {"on_each_member's_sign": {"agree": 2, "disagree": 0}, "on_each_pair's_order": {"agree": 0, "disagree": 0, "too_close_to_tell": 1}}, "all methods": {"on_each_member's_sign": {"agree": 2, "disagree": 0}, "on_each_pair's_order": {"agree": 0, "disagree": 1}}, "HSE06-D3(BJ) against r²SCAN+rVV10": {"on_each_member's_sign": {"agree": 2, "disagree": 0}, "on_each_pair's_order": {"agree": 0, "disagree": 0, "too_close_to_tell": 1}, "mean_difference": 0.105, "mean_absolute_difference_as_percent_of_the_mean_size": 11.7, "mean_absolute_difference_in_changes_between_members_as_percent_of_their_mean_size": 70.0}, "rev-vdW-DF2 against r²SCAN+rVV10": {"on_each_member's_sign": {"agree": 2, "disagree": 0}, "on_each_pair's_order": {"agree": 1, "disagree": 0}, "mean_difference": 0.04, "mean_absolute_difference_as_percent_of_the_mean_size": 4.4, "mean_absolute_difference_in_changes_between_members_as_percent_of_their_mean_size": 40.0}, "ωB97M-V against r²SCAN+rVV10": {"on_each_member's_sign": {"agree": 2, "disagree": 0}, "on_each_pair's_order": {"agree": 1, "disagree": 0}, "mean_difference": 0.2, "mean_absolute_difference_as_percent_of_the_mean_size": 22.2, "mean_absolute_difference_in_changes_between_members_as_percent_of_their_mean_size": 40.0}, "CCSD(T) on a cluster against r²SCAN+rVV10": {"on_each_member's_sign": {"agree": 2, "disagree": 0}, "on_each_pair's_order": {"agree": 1, "disagree": 0}, "mean_difference": 0.19, "mean_absolute_difference_as_percent_of_the_mean_size": 21.1, "mean_absolute_difference_in_changes_between_members_as_percent_of_their_mean_size": 0.0}, "RPBE against r²SCAN+rVV10": {"on_each_member's_sign": {"agree": 2, "disagree": 0}, "on_each_pair's_order": {"agree": 0, "disagree": 1}, "mean_difference": 0.67, "mean_absolute_difference_as_percent_of_the_mean_size": 74.4, "mean_absolute_difference_in_changes_between_members_as_percent_of_their_mean_size": 280.0}}}, {"quantity": "the adsorption energy, in eV", "methods_and_checks": ["Plane-wave PAW DFT on slabs in the DFT code, with no zero-point terms. A learned potential proposed the structures, r²SCAN+rVV10 converged them, and any other method is a single point on those. This sort of step missed our check against measurements. Against 4 measured apparent activation energies, of silanes with silica's OH and of water with Al–CH₃, with zero-point terms added, r²SCAN+rVV10 was off by 0.27 eV on average (31% of their mean size), and too low in 2. On the same structures the error was 0.26 eV (30%) in HSE06-D3(BJ), 0.28 eV (33%) in rev-vdW-DF2, 0.48 eV (56%) in RPBE. Of 5 differences over 0.3 eV between those cases, r²SCAN+rVV10 had the right sign in 3, and was off by 0.45 eV (55%) on average. One reference was measured in supercritical CO₂, and one is our slope through two measured rates. No barrier of a metal precursor, or on a nitride, was checked. As a rough test of energies, one molecule's ligand exchanges in r²SCAN+rVV10 released this share of a whole cycle's measured heat, which includes the film's condensation: 72% for Al₂O₃. RPBE has no dispersion term, so can put a state that dispersion binds, as it does a large adsorbed molecule, far too high. The methods' agreement is therefore also counted without it. A value “on a cluster” is a hybrid's on the slab, corrected to the named method on a cluster that is cut from it, and so isn't independent of that hybrid's."], "members": [{"member": "NH₃", "r²SCAN+rVV10": -0.4, "CCSD(T) on a cluster": -0.38, "HSE06-D3(BJ)": -0.36, "rev-vdW-DF2": -0.36, "RPBE": -0.01, "ωB97M-V": -0.38}, {"member": "N₂H₄", "note": "Its own record lists a doubt.", "r²SCAN+rVV10": -0.52, "CCSD(T) on a cluster": -0.5, "HSE06-D3(BJ)": -0.48, "rev-vdW-DF2": -0.46, "RPBE": 0.05, "ωB97M-V": -0.5}], "agreement": {"margin": 0.03, "all methods but CCSD(T) on a cluster and RPBE": {"on_each_member's_sign": {"agree": 2, "disagree": 0}, "on_each_pair's_order": {"agree": 1, "disagree": 0}}, "all methods": {"on_each_member's_sign": {"agree": 0, "disagree": 1, "too_close_to_tell": 1}, "on_each_pair's_order": {"agree": 0, "disagree": 1}}, "HSE06-D3(BJ) against r²SCAN+rVV10": {"on_each_member's_sign": {"agree": 2, "disagree": 0}, "on_each_pair's_order": {"agree": 1, "disagree": 0}, "mean_difference": 0.04, "mean_absolute_difference_as_percent_of_the_mean_size": 8.7, "mean_absolute_difference_in_changes_between_members_as_percent_of_their_mean_size": 0.0}, "rev-vdW-DF2 against r²SCAN+rVV10": {"on_each_member's_sign": {"agree": 2, "disagree": 0}, "on_each_pair's_order": {"agree": 1, "disagree": 0}, "mean_difference": 0.05, "mean_absolute_difference_as_percent_of_the_mean_size": 10.9, "mean_absolute_difference_in_changes_between_members_as_percent_of_their_mean_size": 16.7}, "ωB97M-V against r²SCAN+rVV10": {"on_each_member's_sign": {"agree": 2, "disagree": 0}, "on_each_pair's_order": {"agree": 1, "disagree": 0}, "mean_difference": 0.02, "mean_absolute_difference_as_percent_of_the_mean_size": 4.3, "mean_absolute_difference_in_changes_between_members_as_percent_of_their_mean_size": 0.0}, "CCSD(T) on a cluster against r²SCAN+rVV10": {"on_each_member's_sign": {"agree": 2, "disagree": 0}, "on_each_pair's_order": {"agree": 1, "disagree": 0}, "mean_difference": 0.02, "mean_absolute_difference_as_percent_of_the_mean_size": 4.3, "mean_absolute_difference_in_changes_between_members_as_percent_of_their_mean_size": 0.0}, "RPBE against r²SCAN+rVV10": {"on_each_member's_sign": {"agree": 0, "disagree": 1, "too_close_to_tell": 1}, "on_each_pair's_order": {"agree": 0, "disagree": 1}, "mean_difference": 0.48, "mean_absolute_difference_as_percent_of_the_mean_size": 104.3, "mean_absolute_difference_in_changes_between_members_as_percent_of_their_mean_size": 150.0}}}, {"quantity": "the reaction energy, in eV", "methods_and_checks": ["Plane-wave PAW DFT on slabs in the DFT code, with no zero-point terms. A learned potential proposed the structures, r²SCAN+rVV10 converged them, and any other method is a single point on those. This sort of step missed our check against measurements. Against 4 measured apparent activation energies, of silanes with silica's OH and of water with Al–CH₃, with zero-point terms added, r²SCAN+rVV10 was off by 0.27 eV on average (31% of their mean size), and too low in 2. On the same structures the error was 0.26 eV (30%) in HSE06-D3(BJ), 0.28 eV (33%) in rev-vdW-DF2, 0.48 eV (56%) in RPBE. Of 5 differences over 0.3 eV between those cases, r²SCAN+rVV10 had the right sign in 3, and was off by 0.45 eV (55%) on average. One reference was measured in supercritical CO₂, and one is our slope through two measured rates. No barrier of a metal precursor, or on a nitride, was checked. As a rough test of energies, one molecule's ligand exchanges in r²SCAN+rVV10 released this share of a whole cycle's measured heat, which includes the film's condensation: 72% for Al₂O₃. RPBE has no dispersion term, so can put a state that dispersion binds, as it does a large adsorbed molecule, far too high. The methods' agreement is therefore also counted without it. A value “on a cluster” is a hybrid's on the slab, corrected to the named method on a cluster that is cut from it, and so isn't independent of that hybrid's."], "members": [{"member": "NH₃", "r²SCAN+rVV10": 0.12, "CCSD(T) on a cluster": 0.16, "HSE06-D3(BJ)": 0.1, "rev-vdW-DF2": 0.11, "RPBE": -0.23, "ωB97M-V": 0.15}, {"member": "N₂H₄", "note": "Its own record lists a doubt.", "r²SCAN+rVV10": -0.04, "CCSD(T) on a cluster": 0.01, "HSE06-D3(BJ)": -0.01, "rev-vdW-DF2": -0.02, "RPBE": -0.14, "ωB97M-V": 0.01}], "agreement": {"margin": 0.03, "all methods but CCSD(T) on a cluster and RPBE": {"on_each_member's_sign": {"agree": 1, "disagree": 0, "too_close_to_tell": 1}, "on_each_pair's_order": {"agree": 1, "disagree": 0}}, "all methods": {"on_each_member's_sign": {"agree": 0, "disagree": 1, "too_close_to_tell": 1}, "on_each_pair's_order": {"agree": 0, "disagree": 1}}, "HSE06-D3(BJ) against r²SCAN+rVV10": {"on_each_member's_sign": {"agree": 1, "disagree": 0, "too_close_to_tell": 1}, "on_each_pair's_order": {"agree": 1, "disagree": 0}, "mean_difference": 0.005, "mean_absolute_difference_as_percent_of_the_mean_size": 31.2, "mean_absolute_difference_in_changes_between_members_as_percent_of_their_mean_size": 31.2}, "rev-vdW-DF2 against r²SCAN+rVV10": {"on_each_member's_sign": {"agree": 1, "disagree": 0, "too_close_to_tell": 1}, "on_each_pair's_order": {"agree": 1, "disagree": 0}, "mean_difference": 0.005, "mean_absolute_difference_as_percent_of_the_mean_size": 18.7, "mean_absolute_difference_in_changes_between_members_as_percent_of_their_mean_size": 18.7}, "ωB97M-V against r²SCAN+rVV10": {"on_each_member's_sign": {"agree": 1, "disagree": 0, "too_close_to_tell": 1}, "on_each_pair's_order": {"agree": 1, "disagree": 0}, "mean_difference": 0.04, "mean_absolute_difference_as_percent_of_the_mean_size": 50.0, "mean_absolute_difference_in_changes_between_members_as_percent_of_their_mean_size": 12.5}, "CCSD(T) on a cluster against r²SCAN+rVV10": {"on_each_member's_sign": {"agree": 1, "disagree": 0, "too_close_to_tell": 1}, "on_each_pair's_order": {"agree": 1, "disagree": 0}, "mean_difference": 0.045, "mean_absolute_difference_as_percent_of_the_mean_size": 56.3, "mean_absolute_difference_in_changes_between_members_as_percent_of_their_mean_size": 6.2}, "RPBE against r²SCAN+rVV10": {"on_each_member's_sign": {"agree": 1, "disagree": 1}, "on_each_pair's_order": {"agree": 0, "disagree": 1}, "mean_difference": -0.225, "mean_absolute_difference_as_percent_of_the_mean_size": 281.2, "mean_absolute_difference_in_changes_between_members_as_percent_of_their_mean_size": 156.2}}}]}